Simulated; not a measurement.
{"formula": "UMn2Al10", "space_group": "Cmcm", "property": "Bader charges", "method": {"name": "r²SCAN, with Bader's analysis of the density", "program": "our DFT code", "known_error": "In our tests on over 100 crystals, our DFT code's and VASP's mean charges of an element differed by 0.01 e in the median, and by about 0.3 e at most, in perchlorates, where our DFT code's match a calculation with all the electrons."}, "notes": ["Sites are numbered by element in the order of the structure's list, and are given only where an element's atoms differ by 0.05 e or more.", "A Bader charge is not an oxidation state: in a salt it's usually smaller, and in an alloy it also counts how the atoms share the space.", "Our own script averages the atoms' charges, and gives any maximum of the density on a bond between two like atoms of a non-metal or metalloid to those atoms.", "Electrons between the atoms, as in an electride, count as an atom's unless the density has a maximum there.", "The values leave out spin–orbit coupling.", "The remaining notes are on the crystal's structure and ground state.", "A partly filled 5f shell has several states in r²SCAN, and a calculation can end in one that is up to 0.1 eV per atom above the lowest, with another gap and another ranking of the magnetic orders. In our tests, r²SCAN's volumes for metals with moments on uranium ran from 4% too small to 7% too large.", "DFT can miss strong correlation in the 5f bands of uranium, so the real states at the Fermi level may be quite different.", "r²SCAN can give a metal moments that are too large, or that the real one lacks, and can choose the wrong order."], "caution": "The crystal's structure or ground state is in some doubt; see the notes after the results.", "structure": {"cell": {"a": 8.977, "b": 10.258, "c": 9.071}, "sites": [["U", "4c", 0, 0.1222, 0.25], ["Mn", "8d", 0.25, 0.25, 0], ["Al", "8e", 0.2273, 0, 0], ["Al", "8f", 0, 0.1579, 0.5986], ["Al", "8f", 0, 0.3763, 0.0482], ["Al", "8g", 0.1518, 0.6281, 0.25], ["Al", "8g", 0.2317, 0.3637, 0.25]], "relaxed_in": "r²SCAN", "starting_structure": "a calculated one from the Alexandria database"}, "values": {"mean_charges_e": {"U": 1.14, "Mn": -1.97, "Al": 0.28}, "charges_of_unlike_sites_e": {"Al1": 0.41, "Al2": 0.22, "Al3": 0.25, "Al4": 0.21, "Al5": 0.32}, "mean_basin_volumes_Å3": {"U": 22.6, "Mn": 21.0, "Al": 14.4}}, "ground_state": {"method": "r²SCAN", "program": "our DFT code", "energy_above_hull_meV_per_atom": 0, "magnetic_order": "antiferromagnetic"}, "notes_on_the_results": {"notes": ["The remaining notes are on the crystal's structure and ground state.", "The ground state's moments on uranium are the spins alone, without the orbital moments that spin–orbit coupling brings. The real moments on uranium, and their order, may be quite different, and in many such metals they vanish.", "In its magnetic order, a distortion shifts atoms by up to 0.06 Å, which is averaged out in the structure that is given."]}, "run_times": {"this_property": ["Our DFT code, r²SCAN single point with Bader charges (52 atoms, 120 k-points, spin-polarised): 11 min on 16 vCPUs (Intel Xeon)."]}}